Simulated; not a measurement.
{"formula": "Cs2CoCl4", "space_group": "Pnma", "property": "refractive index and optical absorption", "method": {"name": "r²SCAN+U+rVV10 by independent particles, moved to HSE06's gap, without excitons, local fields, phonons or spin–orbit coupling", "program": "dft", "known_error": "We have no test on magnets, and in our tests on 54 other crystals with direct gaps over 1.2 eV, it missed the refractive index measured below the gap by 3% on average."}, "notes": ["In a magnet one shift for all transitions is crude, and those within an ion's own shell, which colour many such crystals, are missing.", "The onsets share the error of HSE06's gap. In our tests on 44 magnetic insulators of 3d metals, HSE06 missed the measured gap, mostly an edge of absorption, by 0.7 eV on average, and was usually too wide.", "Coordinates of k are in the reciprocal axes of the conventional cell.", "The remaining notes are on the crystal's structure and ground state.", "In our tests on five chlorides and bromides, the gap in r²SCAN with a U was up to 1.5 eV too narrow.", "r²SCAN+U+rVV10 can choose the wrong magnetic order, or give one to a crystal that really has none."], "caution": "The crystal's structure or ground state is in some doubt; see the notes after the results.", "values": {"refractive_index_at_long_wavelengths": 1.66, "electronic_permittivity": 2.75, "refractive_index_at_589_nm": 1.68, "refractive_index_at_589_nm_by_polarisation": {"along a": 1.69, "along b": 1.68, "along c": 1.68}, "birefringence_at_long_wavelengths": 0.011, "birefringence_at_589_nm": 0.012, "abbe_number": 43, "onset_of_direct_absorption_at_1_per_μm_eV": 4.73, "onset_above_band_gap_eV": 0.04, "onset_of_direct_absorption_at_10_per_μm_eV": 4.84, "direct_absorption_at_589_nm_per_μm": 0, "efficiency_of_an_ideal_solar_cell_0.5_μm_thick_by_direct_absorption_percent": 0.0}, "measured": ["Measured: refractive index 1.585 (powder, at 589 nm, middle principal value, grain immersion in white light).", "Measured: refractive index 1.584 (greatest principal value).", "Measured: refractive index 1.575 (least principal value).", "Measured: refractive index 1.575 (powder, at 589 nm, least principal value, grain immersion in white light).", "Measured: refractive index 1.579 (middle principal value)."], "structure": {"cell": {"a": 9.742, "b": 7.272, "c": 12.7}, "sites": [["Cs", "4c", 0.0237, 0.25, 0.17], ["Cs", "4c", 0.3599, 0.25, 0.8982], ["Co", "4c", 0.2631, 0.25, 0.5784], ["Cl", "4c", 0.1873, 0.25, 0.4096], ["Cl", "4c", 0.4945, 0.25, 0.6044], ["Cl", "8d", 0.1717, -0.0035, 0.6535]], "relaxed_in": "r²SCAN+U+rVV10 (U = 2.3 eV on Co)", "starting_structure": "a calculated one from the Materials Project"}, "ground_state": {"method": "r²SCAN+U+rVV10", "program": "dft", "energy_above_hull_meV_per_atom": 0, "magnetic_order": "antiferromagnetic", "kind_of_order_is_decided_in_this_method": false}, "notes_on_the_results": {"notes": ["Every transition is moved up by 1.02 eV, which makes the least direct gap 4.72 eV, as in HSE06. The band gap in HSE06 is 4.69 eV, and without phonons nothing is absorbed between the two.", "The transition across r²SCAN+U+rVV10's least direct gap, at the zone-boundary point k = (0, 0.5, 0), is weak: its Kane energy 2|p|²/m is 0.05 eV, as a mean over polarisations (0.03 along a, 0.00 along b and 0.14 along c). That is summed over the 3 transitions within about 0.03 eV of the lowest. The first transition at that point whose mean Kane energy is 1 eV or more lies 2.95 eV higher.", "The polarisations' onsets lie close together: their spread, from where one reaches 1 per μm to where all do, is 0.04 eV.", "Up to 12 eV, the mean ε₂, smoothed, has 5 peaks, of which the lowest in energy and the most prominent are 0.54 at 4.9 eV, 0.94 at 5.8 eV, 0.89 at 7.0 eV and 2.4 at 8.1 eV.", "The remaining notes are on the crystal's structure and ground state.", "The magnetic order is undecided, since the lowest states are too close to rank with confidence.", "The gap depends on the order: in r²SCAN+U+rVV10 and on the same k-points, another state, with a net moment of 1.5 μB per formula unit, has a gap that is 0.06 eV narrower."]}, "run_times": {"this_property": ["HSE06 single point with band energies (28 atoms, 8 k-points, bands at 3 k-points, spin-polarised): 10 min on 32 vCPUs (AMD EPYC).", "r²SCAN+U+rVV10 single point with independent-particle optics, 2 runs (28 atoms, 48 k-points, spin-polarised): 2.0 min (1 k-point for the optics, 94 empty bands) and 27 min (175 empty bands) on 16 vCPUs (AMD EPYC).", "Together these used 13 vCPU-hours."]}}